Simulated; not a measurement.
{"formula": "K2AgPuCl6", "space_group": "P2_1/c", "property": "magnetic ordering temperature, exchange couplings and magnons", "method": {"name": "r²SCAN+U (U = 1 eV on Pu) fit to collinear orders' energies, with a classical Monte Carlo", "program": "The DFT code and UppASD 6.0.2", "known_error": "Our tests had too few crystals with such spins to give its error."}, "notes": ["These values belong to the calculated collinear order, which may well not be the real one, and another order would have others.", "The couplings are from the energies of collinear orders, with the relaxed crystal held. 13 runs were made, in cells of up to 40 atoms. The k-meshes have 12 to 24 points.", "The Curie–Weiss temperature is much rougher than an ordering temperature, and can have the wrong sign where couplings compete.", "With the same couplings, quantum spins S would have mean-field and Curie–Weiss temperatures (S + 1)/S times as large as these classical ones.", "With a U the couplings and magnons may still be too strong. Classical spins order too low, which can hide that in the temperature.", "The remaining notes are on the crystal's structure and ground state.", "With spin–orbit coupling a gap in r²SCAN+U is usually too narrow, so it needn't be nearer the real one than the gap without.", "r²SCAN+U can choose the wrong magnetic order, or give one to a crystal that really has none."], "caution": "Some of these results are doubtful; see the notes after them.", "structure": {"cell": {"a": 7.208, "b": 7.698, "c": 12.464, "beta": 123.75}, "sites": [["K", "4e", 0.2179, 0.0793, 0.7469], ["Ag", "2a", 0, 0, 0], ["Pu", "2d", 0.5, 0, 0.5], ["Cl", "4e", 0.1409, 0.1917, 0.4468], ["Cl", "4e", 0.2565, 0.6998, 0.4458], ["Cl", "4e", 0.3589, 0.0322, 0.2485]], "relaxed_in": "r²SCAN+U (U = 1 eV on Pu)", "starting_structure": "a calculated one from the Alexandria database"}, "values": {"curie_temperature_K": null}, "ground_state": {"method": "r²SCAN+U", "program": "dft", "energy_above_hull_meV_per_atom": 30, "magnetic_order": "ferromagnetic", "kind_of_order_is_decided_in_this_method": false}, "notes_on_the_results": {"notes": ["The fit is too poor for any of the figures below to be given as a value. Such a misfit comes from couplings of more than two spins, from orbitals that are filled differently in different orders, or from longer couplings than could be fitted.", "They are fitted to E = −Σ J e·e over pairs of unit vectors, so a positive J favours parallel spins. There are 4 couplings, out to 7.7 Å, which take in those of longer bonds. Of the couplings, 2 are too small to tell from none, and taken as none. The fit misses the energies by 0.01 meV per spin, where those energies span 0.13 meV per spin. The spins are Pu 5.0 μB, by the orders' net moments. Spin–orbit coupling is left out, and the functional describes the f moments of Pu badly, so what follows may be far from the truth.", "The chief couplings in meV, each with the first atom's number of such neighbours: Pu–Pu +0.02 (4 at 7.32 Å), +0.01 (4 at 7.46 Å).", "All of one atom's couplings add up to: Pu +0.12 meV.", "In the model this order is stable against every small turn, so no spiral, canting or other order lies lower.", "In a classical Monte Carlo (UppASD) it orders at 0.35 K, against 0.47 K in mean field. The Curie–Weiss temperature is +0.47 K for these classical spins.", "Magnons, by UppASD's linear spin-wave theory without anisotropy: their band is 0.10 meV wide, and the stiffness D of ħω = Dq² is 0.40 meV Å², the geometric mean of three principal values that run from 0.25 to 0.71. That is an exchange stiffness A of 0.00 pJ/m.", "The remaining notes are on the crystal's structure and ground state.", "The ground state's moments on plutonium are the spins alone, without the orbital moments that spin–orbit coupling brings. The real moments on plutonium, and their order, may be quite different, or they may vanish.", "The magnetic order is undecided, since the lowest states are too close to rank with confidence. The spins lie 7.2 Å or more apart and hardly couple, so they would be paramagnetic at all but the lowest temperatures."]}, "run_times": {"this_property": ["r²SCAN+U single point, 13 runs (spin-polarised): from 60 s (20 atoms, 24 k-points) to 3.6 min (40 atoms, 12 k-points) on 16 vCPUs (Intel Xeon), summing to 26 min.", "UppASD, classical Heisenberg Monte Carlo temperature scan with the model's ground state and spin waves (2 spins and 8 couplings per cell, supercells of some thousands of spins): 16 s on 16 vCPUs (AMD EPYC).", "Together these used 6.9 vCPU-hours."]}}